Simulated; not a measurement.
{"material": "amorphous SiO₂/largely crystalline HfO₂ with an oxide layer of 75% Ti and 25% Pr", "family": "dipole layers between amorphous silica and largely crystalline hafnia", "design": {"dopant": "Ti", "codopant": "Pr", "share": 25}, "added_cations_1e14_per_cm2": {"Pr": 1.81, "Ti": 5.44}, "method": "Learned potentials made this structure. NEP89 quenched the two films, and PET-MAD relaxed them, and then, with every mass set to 25 u, melted the middle of the stack at 5000 K, held it at 3200 K for 4.5 ps, cooled it to 1400 K in 9 ps and then to 100 K, and relaxed it. r²SCAN in our DFT code at 500 eV (PAW, Γ point, dipole correction) then relaxed it for up to 12 steps, towards 0.12 eV/Å. Atoms tagged 0 stayed where the potentials put them, and those tagged 2 moved as one body. The undoped stacks' and crystalline oxides' values were calculated beforehand in our DFT code, with the same PAW files. A threshold shift is the vacuum step of a blank, which is the same stack with a layer of HfO₂, less this stack's. The learned potential is poor for open 4f shells, so it melted La in place of Pr, and only the DFT relaxation tells the two apart. There Pr is trivalent, with its 4f electrons held in the core, so their levels are left out of the gap.", "check_against_measurements": "This method missed its check: for six elements, differences between mean shifts were 0.32 V off, where 0.25 was allowed and predicting no change gives 0.44. That supports a large change's direction, and not its size. The other quantities are unchecked. No measured shift was compared for Pr. Measured with Ti alone, in other stacks: about +0.25 V for 1 nm of its oxide (Maeng et al., Applied Physics Letters 96, 082905, 2010).", "limits": "There is no silicon channel, gate metal or fixed charge, and the layer was put at the interface by hand. The potentials have no explicit long-range electrostatics. PET-MAD's energies favour large dipoles more than r²SCAN's do, so it probably exaggerates differences between layers. The slab's free faces can set its gap. The melt's height is fixed by an assumed volume for each oxide, which the added thickness mostly repeats.", "note": "This is one small glass. Its step scatters from glass to glass by 0.6 to 1.2 V, depending on the layer, so only the mean of many is a prediction. A state's shares are as our DFT code divides it among the atoms, and another division would give other shares.", "caution": "Some of these results are doubtful; see the notes after them.", "zero_of_the_shifts": "The blank only adds HfO₂ to HfO₂, which should shift nothing, yet its vacuum step lies 0.26 ± 0.05 V from that of the stack with no layer, for an unknown cause. So the zero of these shifts is unsure by about that much, and those from the blank were mostly more negative than the measured ones. This layer's mean shift is negative from the blank and positive from the stack with no layer, so the calculation doesn't show which way it moves a threshold.", "threshold_shift_of_all_cells_V": {"mean": -0.144, "standard_error": 0.068, "cells": 127, "mean_from_the_stack_with_no_layer": 0.122}, "r2SCAN": {"vacuum_step_hafnia_less_silica_eV": -1.802, "slab_gap_eV": 3.241, "highest_filled_state_shares": {"O": 0.95, "Si": 0.03, "Hf": 0.0, "Ti": 0.01, "Pr": 0.01}, "lowest_empty_state_shares": {"O": 0.2, "Si": 0.01, "Hf": 0.02, "Ti": 0.77, "Pr": 0.0}, "threshold_shift_V": -0.059, "largest_force_left_eV_per_angstrom": 0.091, "dopants": {"Pr": {"effective_coordination_number": 5.17, "oxygen_bond_angstrom": 2.412, "share_of_its_oxygens_on_Si": 0.36, "share_of_its_oxygens_on_Hf": 0.36}, "Ti": {"effective_coordination_number": 4.3, "oxygen_bond_angstrom": 1.87, "share_of_its_oxygens_on_Si": 0.29, "share_of_its_oxygens_on_Hf": 0.52}}, "Si_O_Si_bridges": 44, "oxygens_on_one_Si": 8, "O_O_bonds": 0}, "structure_from_the_learned_potentials": {"cell_angstrom": [10.5, 10.5, 29.0], "elements": "O O O O Si O Si O O O O O Si O O Si Si Si O Si Si O O O Si O Si O O Si O O O Si O O O O O Si Si O O Si O O O O O Si Si O O O O O O Si Si O Si O O O Si Si O O Si O O Si O Hf Hf O O O O O O O O O O O O Hf O O Hf Hf O O O Hf Hf O O Hf O Hf Hf O Hf Hf Hf Hf O O Hf O Hf O O O O O O O O O O Hf O O O O Hf Hf Hf Hf O O O O Hf O Hf O O Hf O O O O Ti O O Pr O O O Pr O Ti Ti Ti O O Ti Ti O O O O O", "tags": "01001111001000010100011011110001001000001110110010001011111100011010110121211222221112211222122211121112112111222212111121112122211212222221211111111111111111111111111", "positions_angstrom": [[7.958, 3.794, 7.592], [6.245, 8.638, 9.985], [5.118, 6.359, 5.292], [9.864, 5.05, 6.041], [2.883, 9.724, 9.49], [0.764, 2.839, 9.678], [3.421, 4.298, 10.998], [6.665, 10.199, 12.111], [9.252, 0.925, 7.743], [0.346, 1.408, 5.61], [8.712, 6.845, 16.263], [6.62, 9.999, 7.606], [1.799, 3.466, 8.554], [5.679, 4.941, 7.381], [5.818, 0.955, 5.433], [0.762, 9.237, 13.781], [1.825, 1.175, 6.288], [6.272, 8.7, 11.629], [1.164, 7.209, 6.499], [4.845, 2.131, 5.984], [5.746, 4.946, 5.748], [6.42, 3.61, 9.643], [8.97, 0.83, 12.618], [1.703, 10.051, 6.293], [0.977, 1.378, 10.348], [4.824, 8.369, 12.229], [7.986, 6.224, 11.722], [4.712, 3.472, 11.611], [5.318, 7.782, 7.621], [0.31, 5.913, 7.073], [3.46, 8.271, 5.947], [2.326, 8.735, 13.841], [8.858, 8.914, 8.772], [5.643, 9.071, 8.555], [2.612, 8.732, 10.785], [2.117, 8.838, 8.372], [7.311, 4.863, 5.283], [4.976, 3.59, 5.232], [1.847, 2.175, 7.576], [2.095, 8.552, 6.774], [9.335, 7.459, 9.32], [2.153, 3.905, 15.468], [7.964, 0.642, 10.077], [9.296, 1.217, 6.114], [9.29, 5.809, 12.518], [3.12, 3.867, 9.425], [4.357, 10.012, 8.873], [9.771, 6.56, 8.098], [8.281, 6.579, 10.145], [6.4, 3.652, 8.065], [5.002, 7.804, 6.021], [8.697, 2.614, 5.538], [10.181, 8.406, 14.607], [8.28, 0.032, 5.564], [10.462, 0.217, 9.862], [0.595, 0.29, 14.233], [3.965, 5.863, 11.008], [9.07, 0.015, 9.065], [7.666, 0.883, 11.665], [0.201, 7.679, 10.118], [6.719, 10.214, 5.968], [3.318, 1.574, 5.71], [5.481, 2.404, 7.494], [0.865, 1.596, 11.94], [10.387, 1.341, 13.19], [8.514, 4.124, 6.095], [2.404, 0.7, 9.942], [6.064, 8.851, 5.344], [6.282, 3.632, 11.237], [7.301, 7.614, 12.234], [1.253, 4.799, 7.805], [1.151, 8.125, 11.276], [6.297, 2.488, 21.945], [9.492, 9.528, 19.465], [7.761, 2.486, 23.337], [3.551, 5.849, 16.936], [0.034, 4.114, 20.203], [1.044, 5.989, 21.948], [1.044, 9.493, 21.944], [1.046, 2.492, 21.954], [9.019, 9.502, 21.747], [3.808, 7.742, 23.704], [2.892, 0.531, 16.594], [7.857, 0.346, 19.626], [0.642, 6.598, 17.573], [6.614, 4.234, 23.767], [3.771, 9.503, 21.748], [6.72, 2.057, 16.784], [8.426, 1.612, 15.836], [3.806, 4.24, 23.714], [5.184, 7.737, 22.238], [7.766, 5.986, 23.336], [3.689, 6.314, 13.941], [1.369, 7.741, 23.757], [9.022, 2.49, 21.755], [5.178, 0.739, 22.237], [4.651, 10.25, 16.303], [9.098, 5.801, 18.833], [6.475, 2.344, 18.785], [10.428, 0.742, 22.239], [9.006, 3.034, 18.056], [8.291, 5.113, 17.059], [3.16, 8.928, 19.739], [6.619, 7.737, 23.763], [4.42, 6.039, 18.831], [6.261, 9.649, 19.223], [7.766, 9.49, 23.334], [4.444, 2.478, 19.296], [6.372, 10.486, 17.38], [5.021, 0.56, 20.117], [2.516, 5.989, 23.334], [6.293, 9.488, 21.948], [2.515, 2.49, 23.342], [9.054, 4.241, 23.711], [2.56, 1.896, 19.31], [1.362, 0.739, 23.766], [1.59, 9.831, 18.968], [6.398, 5.962, 18.326], [0.541, 1.586, 17.178], [7.475, 4.24, 20.345], [9.053, 0.738, 23.712], [10.446, 7.802, 20.159], [4.6, 4.396, 19.923], [7.557, 6.161, 19.98], [6.611, 0.739, 23.763], [10.23, 1.024, 20.013], [3.804, 0.742, 23.71], [1.365, 4.243, 23.768], [10.431, 7.742, 22.235], [8.192, 2.463, 19.791], [0.811, 2.557, 19.022], [10.43, 4.238, 22.243], [7.799, 8.294, 19.484], [9.021, 5.992, 21.751], [9.058, 7.743, 23.704], [3.773, 5.986, 21.751], [2.515, 9.493, 23.332], [3.771, 2.494, 21.756], [5.178, 4.235, 22.242], [5.401, 1.436, 15.383], [6.295, 5.985, 21.952], [0.623, 5.979, 19.434], [2.628, 7.022, 19.455], [4.495, 8.488, 15.498], [4.504, 2.914, 17.365], [1.61, 4.394, 18.339], [1.769, 5.208, 16.64], [9.949, 9.304, 17.49], [2.22, 4.11, 12.015], [0.645, 4.937, 13.427], [1.653, 6.863, 12.13], [4.334, 9.251, 18.208], [1.744, 8.686, 16.368], [4.41, 3.788, 15.295], [0.389, 9.199, 12.202], [1.386, 10.269, 17.198], [3.566, 7.067, 12.275], [2.948, 7.624, 15.169], [10.285, 2.663, 14.114], [6.828, 4.013, 16.176], [10.276, 7.764, 16.319], [9.903, 2.53, 16.013], [5.151, 7.747, 20.072], [6.878, 5.014, 11.813], [7.027, 2.348, 11.874], [9.923, 4.382, 16.073], [1.31, 6.448, 15.254]]}, "structure_after_r2SCAN": {"cell_angstrom": [10.5, 10.5, 29.0], "elements": "O O O O Si O Si O O O O O Si O O Si Si Si O Si Si O O O Si O Si O O Si O O O Si O O O O O Si Si O O Si O O O O O Si Si O O O O O O Si Si O Si O O O Si Si O O Si O O Si O Hf Hf O O O O O O O O O O O O Hf O O Hf Hf O O O Hf Hf O O Hf O Hf Hf O Hf Hf Hf Hf O O Hf O Hf O O O O O O O O O O Hf O O O O Hf Hf Hf Hf O O O O Hf O Hf O O Hf O O O O Ti O O Pr O O O Pr O Ti Ti Ti O O Ti Ti O O O O O", "tags": "01001111001000010100011011110001001000001110110010001011111100011010110121211222221112211222122211121112112111222212111121112122211212222221211111111111111111111111111", "positions_angstrom": [[7.958, 3.794, 7.592], [6.253, 8.648, 9.986], [5.118, 6.359, 5.292], [9.864, 5.05, 6.041], [2.88, 9.738, 9.487], [0.737, 2.838, 9.65], [3.393, 4.333, 11.039], [6.732, 10.193, 12.116], [9.252, 0.925, 7.743], [0.346, 1.408, 5.61], [8.687, 7.045, 16.345], [6.62, 9.999, 7.606], [1.799, 3.466, 8.554], [5.679, 4.941, 7.381], [5.818, 0.955, 5.433], [0.723, 9.343, 13.785], [1.825, 1.175, 6.288], [6.285, 8.714, 11.626], [1.164, 7.209, 6.499], [4.845, 2.131, 5.984], [5.746, 4.946, 5.748], [6.399, 3.626, 9.641], [8.982, 0.954, 12.615], [1.703, 10.051, 6.293], [0.979, 1.386, 10.331], [4.818, 8.43, 12.217], [7.993, 6.224, 11.732], [4.695, 3.518, 11.627], [5.318, 7.782, 7.621], [0.31, 5.913, 7.073], [3.46, 8.271, 5.947], [2.292, 8.862, 13.869], [8.858, 8.914, 8.772], [5.643, 9.071, 8.555], [2.59, 8.77, 10.797], [2.117, 8.838, 8.372], [7.311, 4.863, 5.283], [4.976, 3.59, 5.232], [1.847, 2.175, 7.576], [2.095, 8.552, 6.774], [9.346, 7.46, 9.325], [2.133, 4.112, 15.533], [7.988, 0.666, 10.075], [9.296, 1.217, 6.114], [9.286, 5.824, 12.548], [3.088, 3.882, 9.47], [4.357, 10.012, 8.873], [9.771, 6.56, 8.098], [8.297, 6.584, 10.16], [6.4, 3.652, 8.065], [5.002, 7.804, 6.021], [8.697, 2.614, 5.538], [10.139, 8.557, 14.651], [8.28, 0.032, 5.564], [10.479, 0.207, 9.857], [0.582, 0.403, 14.217], [3.952, 5.899, 11.047], [9.08, 0.016, 9.065], [7.68, 0.913, 11.656], [0.214, 7.675, 10.13], [6.719, 10.214, 5.968], [3.318, 1.574, 5.71], [5.481, 2.404, 7.494], [0.892, 1.629, 11.92], [10.404, 1.463, 13.172], [8.514, 4.124, 6.095], [2.41, 0.723, 9.92], [6.064, 8.851, 5.344], [6.26, 3.647, 11.233], [7.282, 7.604, 12.242], [1.253, 4.799, 7.805], [1.136, 8.162, 11.3], [6.258, 2.754, 22.019], [9.463, 9.777, 19.526], [7.723, 2.752, 23.411], [3.545, 6.085, 16.991], [0.016, 4.355, 20.271], [1.005, 6.255, 22.022], [1.005, 9.759, 22.018], [1.008, 2.758, 22.028], [8.981, 9.768, 21.821], [3.769, 8.008, 23.777], [2.855, 0.746, 16.648], [7.838, 0.601, 19.696], [0.615, 6.796, 17.624], [6.575, 4.5, 23.841], [3.732, 9.769, 21.822], [6.698, 2.294, 16.858], [8.401, 1.859, 15.882], [3.767, 4.506, 23.788], [5.145, 8.003, 22.312], [7.727, 6.251, 23.41], [3.7, 6.438, 14.013], [1.33, 8.007, 23.83], [8.983, 2.755, 21.829], [5.139, 1.005, 22.311], [4.626, 10.48, 16.376], [9.063, 6.029, 18.899], [6.457, 2.591, 18.86], [10.389, 1.008, 22.313], [8.978, 3.309, 18.121], [8.3, 5.294, 17.111], [3.136, 9.196, 19.805], [6.58, 8.002, 23.837], [4.378, 6.28, 18.919], [6.239, 9.911, 19.293], [7.728, 9.756, 23.407], [4.422, 2.738, 19.374], [6.354, 10.741, 17.444], [5.005, 0.813, 20.195], [2.477, 6.255, 23.407], [6.254, 9.754, 22.022], [2.476, 2.756, 23.416], [9.015, 4.506, 23.784], [2.542, 2.115, 19.393], [1.323, 1.005, 23.84], [1.555, 10.05, 19.009], [6.338, 6.21, 18.434], [0.505, 1.809, 17.238], [7.426, 4.488, 20.441], [9.014, 1.004, 23.786], [10.41, 8.05, 20.227], [4.559, 4.652, 20.019], [7.535, 6.404, 20.043], [6.572, 1.005, 23.836], [10.212, 1.284, 20.079], [3.765, 1.008, 23.784], [1.327, 4.509, 23.842], [10.392, 8.008, 22.309], [8.175, 2.732, 19.858], [0.81, 2.797, 19.072], [10.391, 4.504, 22.316], [7.766, 8.547, 19.551], [8.982, 6.257, 21.825], [9.019, 8.009, 23.778], [3.735, 6.252, 21.825], [2.476, 9.759, 23.406], [3.732, 2.76, 21.83], [5.139, 4.501, 22.316], [5.348, 1.719, 15.481], [6.256, 6.25, 22.025], [0.589, 6.224, 19.491], [2.593, 7.291, 19.51], [4.464, 8.726, 15.542], [4.466, 3.182, 17.471], [1.607, 4.628, 18.414], [1.778, 5.425, 16.701], [9.909, 9.512, 17.547], [2.208, 4.17, 12.074], [0.678, 5.08, 13.51], [1.654, 6.927, 12.189], [4.31, 9.526, 18.272], [1.707, 8.88, 16.409], [4.423, 4.051, 15.355], [0.349, 9.228, 12.213], [1.358, 10.47, 17.237], [3.574, 7.117, 12.305], [2.943, 7.811, 15.214], [10.328, 2.798, 14.09], [6.779, 4.266, 16.255], [10.238, 7.978, 16.386], [9.914, 2.719, 15.996], [5.092, 8.025, 20.146], [6.886, 5.014, 11.812], [6.98, 2.347, 11.855], [9.89, 4.566, 16.056], [1.304, 6.635, 15.307]]}, "notes_on_the_results": {"known_limit": "Where our DFT code holds a lanthanide's 4f shell in the core, it uses pslibrary's PAW files with an added f projector. That projector was set by agreement with VASP, so a repeat in VASP isn't wholly independent. "}, "run_times": ["melt and quench of 2 cells with the learned potential PET-MAD, 64 runs (167 atoms): 2,218 to 6,392 s each on 4 vCPUs (AMD EPYC, Intel Xeon).", "r²SCAN relaxation in our DFT code, 128 runs (167 atoms): 130 to 1,013 s each on 16 vCPUs (AMD EPYC, Intel Xeon).", "HSE06 single point in our DFT code, 4 runs (167 atoms): 500 to 757 s each on 16 vCPUs (AMD EPYC)."]}